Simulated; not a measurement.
{"series": "Core levels after adsorption of tBuOH on the close-packed faces of bare metals", "what_changes": "the metal", "about": "These values are gathered from the members' own records, and the series may have further members that aren't given here. A pair of members is compared in the methods that have both. The methods disagree on it if two put it in opposite orders, each by more than any stated margin, and it's otherwise too close to tell if one is within that margin. Signs are counted likewise. A percentage is null where the mean size is within the margin. Agreement between methods doesn't show that they're right.", "quantities": [{"quantity": "O 1s binding energy from the Fermi level, in eV", "methods_and_checks": ["Plane-wave PAW DFT in VASP 6.6.1, as the difference of total energies with and without a core hole, corrected on a surface for the hole's periodic images. Each functional takes the same structure, which r²SCAN+rVV10 in our DFT code relaxed, mostly from a learned potential's proposal. Each element's binding energies are tied to one measured line, so the functionals' agreement on their size shows little, and it's their changes between members that test them. The runs have a frozen core, and on our test molecules r²SCAN's 2p shifts of Al, Si, P and S were on average 6 to 7% larger than all-electron PySCF's, by up to 0.6 eV, and some metals' were off by as large a share or more. A small shift whose initial- and final-state parts nearly cancel can be off by a larger one. A member with unlike atoms of an element gives the sort that its note names. Unless the quantity names an element, that atom can be of another element from one member to the next, as the one that binds comes first. Outside metals each face has its own zero, its vacuum level, so a change of binding energy between faces includes that of their potentials, and spectra wouldn't show it as it stands. Members can differ in their site and coverage, and their own records have the known errors."], "members": [{"member": "bare Cu(111)", "note": "1s of O in tBuOH, bonded to H and C, and to Cu of the surface; its sort is unchecked against measurements", "r²SCAN": 532.69, "RPBE": 532.68, "PBEsol": 532.66}, {"member": "bare Mo(110)", "note": "1s of O in tBuOH, bonded to H and C, and to 2 Mo of the surface; its sort is unchecked against measurements", "r²SCAN": 533.41, "RPBE": 533.37, "PBEsol": 533.44}, {"member": "bare Ru(0001)", "note": "1s of O in tBuOH, bonded to H and C, and to Ru of the surface; its sort is unchecked against measurements", "r²SCAN": 532.75, "RPBE": 532.71, "PBEsol": 532.72}, {"member": "bare Rh(111)", "note": "1s of O in tBuOH, bonded to H and C, and to Rh of the surface; its sort is unchecked against measurements", "r²SCAN": 532.61, "RPBE": 532.57, "PBEsol": 532.56}, {"member": "bare Ir(111)", "note": "1s of O in tBuOH, bonded to H and C, and to Ir of the surface; its sort is unchecked against measurements", "r²SCAN": 532.39, "RPBE": 532.4, "PBEsol": 532.41}], "agreement": {"margin": 0.1, "all methods": {"on_each_member's_sign": {"agree": 5, "disagree": 0}, "on_each_pair's_order": {"agree": 8, "disagree": 0, "too_close_to_tell": 2}}, "RPBE against r²SCAN": {"on_each_member's_sign": {"agree": 5, "disagree": 0}, "on_each_pair's_order": {"agree": 8, "disagree": 0, "too_close_to_tell": 2}, "mean_difference": -0.024, "mean_absolute_difference_as_percent_of_the_mean_size": 0.0, "mean_absolute_difference_in_changes_between_members_as_percent_of_their_mean_size": 6.0}, "PBEsol against r²SCAN": {"on_each_member's_sign": {"agree": 5, "disagree": 0}, "on_each_pair's_order": {"agree": 8, "disagree": 0, "too_close_to_tell": 2}, "mean_difference": -0.012, "mean_absolute_difference_as_percent_of_the_mean_size": 0.0, "mean_absolute_difference_in_changes_between_members_as_percent_of_their_mean_size": 9.6}}}, {"quantity": "shift from free tBuOH's O bonded to H and C, in eV", "methods_and_checks": ["Plane-wave PAW DFT in VASP 6.6.1, as the difference of total energies with and without a core hole, corrected on a surface for the hole's periodic images. Each functional takes the same structure, which r²SCAN+rVV10 in our DFT code relaxed, mostly from a learned potential's proposal. Each element's binding energies are tied to one measured line, so the functionals' agreement on their size shows little, and it's their changes between members that test them. The runs have a frozen core, and on our test molecules r²SCAN's 2p shifts of Al, Si, P and S were on average 6 to 7% larger than all-electron PySCF's, by up to 0.6 eV, and some metals' were off by as large a share or more. A small shift whose initial- and final-state parts nearly cancel can be off by a larger one. A member with unlike atoms of an element gives the sort that its note names. Unless the quantity names an element, that atom can be of another element from one member to the next, as the one that binds comes first. Outside metals each face has its own zero, its vacuum level, so a change of binding energy between faces includes that of their potentials, and spectra wouldn't show it as it stands. Members can differ in their site and coverage, and their own records have the known errors."], "members": [{"member": "bare Cu(111)", "note": "1s of O in tBuOH, bonded to H and C, and to Cu of the surface; counted from free tBuOH's O bonded to H and C; its sort is unchecked against measurements", "r²SCAN": -0.73, "RPBE": -0.94, "PBEsol": -0.76}, {"member": "bare Mo(110)", "note": "1s of O in tBuOH, bonded to H and C, and to 2 Mo of the surface; counted from free tBuOH's O bonded to H and C; its sort is unchecked against measurements", "r²SCAN": -0.23, "RPBE": -0.41, "PBEsol": -0.16}, {"member": "bare Ru(0001)", "note": "1s of O in tBuOH, bonded to H and C, and to Ru of the surface; counted from free tBuOH's O bonded to H and C; its sort is unchecked against measurements", "r²SCAN": -0.48, "RPBE": -0.65, "PBEsol": -0.45}, {"member": "bare Rh(111)", "note": "1s of O in tBuOH, bonded to H and C, and to Rh of the surface; counted from free tBuOH's O bonded to H and C; its sort is unchecked against measurements", "r²SCAN": -0.53, "RPBE": -0.69, "PBEsol": -0.5}, {"member": "bare Ir(111)", "note": "1s of O in tBuOH, bonded to H and C, and to Ir of the surface; counted from free tBuOH's O bonded to H and C; its sort is unchecked against measurements", "r²SCAN": -0.33, "RPBE": -0.48, "PBEsol": -0.29}], "agreement": {"margin": 0.1, "all methods": {"on_each_member's_sign": {"agree": 5, "disagree": 0}, "on_each_pair's_order": {"agree": 8, "disagree": 0, "too_close_to_tell": 2}}, "RPBE against r²SCAN": {"on_each_member's_sign": {"agree": 5, "disagree": 0}, "on_each_pair's_order": {"agree": 8, "disagree": 0, "too_close_to_tell": 2}, "mean_difference": -0.174, "mean_absolute_difference_as_percent_of_the_mean_size": 37.8, "mean_absolute_difference_in_changes_between_members_as_percent_of_their_mean_size": 11.7}, "PBEsol against r²SCAN": {"on_each_member's_sign": {"agree": 5, "disagree": 0}, "on_each_pair's_order": {"agree": 8, "disagree": 0, "too_close_to_tell": 2}, "mean_difference": 0.028, "mean_absolute_difference_as_percent_of_the_mean_size": 8.7, "mean_absolute_difference_in_changes_between_members_as_percent_of_their_mean_size": 17.5}}}, {"quantity": "C 1s binding energy from the Fermi level, in eV", "methods_and_checks": ["Plane-wave PAW DFT in VASP 6.6.1, as the difference of total energies with and without a core hole, corrected on a surface for the hole's periodic images. Each functional takes the same structure, which r²SCAN+rVV10 in our DFT code relaxed, mostly from a learned potential's proposal. Each element's binding energies are tied to one measured line, so the functionals' agreement on their size shows little, and it's their changes between members that test them. The runs have a frozen core, and on our test molecules r²SCAN's 2p shifts of Al, Si, P and S were on average 6 to 7% larger than all-electron PySCF's, by up to 0.6 eV, and some metals' were off by as large a share or more. A small shift whose initial- and final-state parts nearly cancel can be off by a larger one. A member with unlike atoms of an element gives the sort that its note names. Unless the quantity names an element, that atom can be of another element from one member to the next, as the one that binds comes first. Outside metals each face has its own zero, its vacuum level, so a change of binding energy between faces includes that of their potentials, and spectra wouldn't show it as it stands. Members can differ in their site and coverage, and their own records have the known errors."], "members": [{"member": "bare Cu(111)", "note": "1s of C in tBuOH, bonded to O and 3 C; its own record has a doubt; its sort is unchecked against measurements. With a hole in every cell the work function is under 2 eV, so the species probably draws too many electrons.", "r²SCAN": 286.93, "RPBE": 286.91, "PBEsol": 286.89}, {"member": "bare Mo(110)", "note": "1s of C in tBuOH, bonded to 3 C and O; its sort is unchecked against measurements", "r²SCAN": 287.13, "RPBE": 287.01, "PBEsol": 287.06}, {"member": "bare Ru(0001)", "note": "1s of C in tBuOH, bonded to O and 3 C; its sort is unchecked against measurements", "r²SCAN": 286.86, "RPBE": 286.78, "PBEsol": 286.78}, {"member": "bare Rh(111)", "note": "1s of C in tBuOH, bonded to O and 3 C; its sort is unchecked against measurements", "r²SCAN": 286.71, "RPBE": 286.64, "PBEsol": 286.62}, {"member": "bare Ir(111)", "note": "1s of C in tBuOH, bonded to O and 3 C; its sort is unchecked against measurements", "r²SCAN": 286.44, "RPBE": 286.42, "PBEsol": 286.43}], "agreement": {"margin": 0.1, "all methods": {"on_each_member's_sign": {"agree": 5, "disagree": 0}, "on_each_pair's_order": {"agree": 8, "disagree": 0, "too_close_to_tell": 2}}, "RPBE against r²SCAN": {"on_each_member's_sign": {"agree": 5, "disagree": 0}, "on_each_pair's_order": {"agree": 8, "disagree": 0, "too_close_to_tell": 2}, "mean_difference": -0.062, "mean_absolute_difference_as_percent_of_the_mean_size": 0.0, "mean_absolute_difference_in_changes_between_members_as_percent_of_their_mean_size": 16.3}, "PBEsol against r²SCAN": {"on_each_member's_sign": {"agree": 5, "disagree": 0}, "on_each_pair's_order": {"agree": 9, "disagree": 0, "too_close_to_tell": 1}, "mean_difference": -0.058, "mean_absolute_difference_as_percent_of_the_mean_size": 0.0, "mean_absolute_difference_in_changes_between_members_as_percent_of_their_mean_size": 12.5}}}, {"quantity": "shift from free tBuOH's C bonded to O and 3 C, in eV", "methods_and_checks": ["Plane-wave PAW DFT in VASP 6.6.1, as the difference of total energies with and without a core hole, corrected on a surface for the hole's periodic images. Each functional takes the same structure, which r²SCAN+rVV10 in our DFT code relaxed, mostly from a learned potential's proposal. Each element's binding energies are tied to one measured line, so the functionals' agreement on their size shows little, and it's their changes between members that test them. The runs have a frozen core, and on our test molecules r²SCAN's 2p shifts of Al, Si, P and S were on average 6 to 7% larger than all-electron PySCF's, by up to 0.6 eV, and some metals' were off by as large a share or more. A small shift whose initial- and final-state parts nearly cancel can be off by a larger one. A member with unlike atoms of an element gives the sort that its note names. Unless the quantity names an element, that atom can be of another element from one member to the next, as the one that binds comes first. Outside metals each face has its own zero, its vacuum level, so a change of binding energy between faces includes that of their potentials, and spectra wouldn't show it as it stands. Members can differ in their site and coverage, and their own records have the known errors."], "members": [{"member": "bare Cu(111)", "note": "1s of C in tBuOH, bonded to O and 3 C; counted from free tBuOH's C bonded to O and 3 C; its own record has a doubt; its sort is unchecked against measurements. With a hole in every cell the work function is under 2 eV, so the species probably draws too many electrons.", "r²SCAN": -0.42, "RPBE": -0.61, "PBEsol": -0.5}, {"member": "bare Mo(110)", "note": "1s of C in tBuOH, bonded to 3 C and O; counted from free tBuOH's C bonded to O and 3 C; its sort is unchecked against measurements", "r²SCAN": -0.44, "RPBE": -0.67, "PBEsol": -0.51}, {"member": "bare Ru(0001)", "note": "1s of C in tBuOH, bonded to O and 3 C; counted from free tBuOH's C bonded to O and 3 C; its sort is unchecked against measurements", "r²SCAN": -0.3, "RPBE": -0.48, "PBEsol": -0.35}, {"member": "bare Rh(111)", "note": "1s of C in tBuOH, bonded to O and 3 C; counted from free tBuOH's C bonded to O and 3 C; its sort is unchecked against measurements", "r²SCAN": -0.36, "RPBE": -0.52, "PBEsol": -0.4}, {"member": "bare Ir(111)", "note": "1s of C in tBuOH, bonded to O and 3 C; counted from free tBuOH's C bonded to O and 3 C; its sort is unchecked against measurements", "r²SCAN": -0.2, "RPBE": -0.35, "PBEsol": -0.24}], "agreement": {"margin": 0.1, "all methods": {"on_each_member's_sign": {"agree": 5, "disagree": 0}, "on_each_pair's_order": {"agree": 5, "disagree": 0, "too_close_to_tell": 5}}, "RPBE against r²SCAN": {"on_each_member's_sign": {"agree": 5, "disagree": 0}, "on_each_pair's_order": {"agree": 5, "disagree": 0, "too_close_to_tell": 5}, "mean_difference": -0.182, "mean_absolute_difference_as_percent_of_the_mean_size": 52.9, "mean_absolute_difference_in_changes_between_members_as_percent_of_their_mean_size": 31.7}, "PBEsol against r²SCAN": {"on_each_member's_sign": {"agree": 5, "disagree": 0}, "on_each_pair's_order": {"agree": 5, "disagree": 0, "too_close_to_tell": 5}, "mean_difference": -0.056, "mean_absolute_difference_as_percent_of_the_mean_size": 16.3, "mean_absolute_difference_in_changes_between_members_as_percent_of_their_mean_size": 18.3}}}, {"quantity": "shift from free tBuOH's C bonded to 3 H and C, in eV", "methods_and_checks": ["Plane-wave PAW DFT in VASP 6.6.1, as the difference of total energies with and without a core hole, corrected on a surface for the hole's periodic images. Each functional takes the same structure, which r²SCAN+rVV10 in our DFT code relaxed, mostly from a learned potential's proposal. Each element's binding energies are tied to one measured line, so the functionals' agreement on their size shows little, and it's their changes between members that test them. The runs have a frozen core, and on our test molecules r²SCAN's 2p shifts of Al, Si, P and S were on average 6 to 7% larger than all-electron PySCF's, by up to 0.6 eV, and some metals' were off by as large a share or more. A small shift whose initial- and final-state parts nearly cancel can be off by a larger one. A member with unlike atoms of an element gives the sort that its note names. Unless the quantity names an element, that atom can be of another element from one member to the next, as the one that binds comes first. Outside metals each face has its own zero, its vacuum level, so a change of binding energy between faces includes that of their potentials, and spectra wouldn't show it as it stands. Members can differ in their site and coverage, and their own records have the known errors."], "members": [{"member": "bare Cu(111)", "note": "1s of C in tBuOH, bonded to 3 H and C; counted from free tBuOH's C bonded to 3 H and C; its own record has a doubt; its sort is unchecked against measurements. With a hole in every cell the work function is under 2 eV, so the species probably draws too many electrons.", "r²SCAN": -0.74, "RPBE": -0.91, "PBEsol": -0.8}, {"member": "bare Mo(110)", "note": "1s of C in tBuOH, bonded to 3 H and C; counted from free tBuOH's C bonded to 3 H and C (the one at 290.38 eV in r²SCAN, 1.52 Å from its heavy neighbour); its sort is unchecked against measurements. Of its like atoms that share a line, only the one with the hole gives the shift. They differ in the gas, so a step to another member can include a change of atom.", "r²SCAN": -0.81, "RPBE": -0.97, "PBEsol": -0.83}, {"member": "bare Ru(0001)", "note": "1s of C in tBuOH, bonded to 3 H and C; counted from free tBuOH's C bonded to 3 H and C; its sort is unchecked against measurements", "r²SCAN": -0.82, "RPBE": -0.96, "PBEsol": -0.86}, {"member": "bare Rh(111)", "note": "1s of C in tBuOH, bonded to 3 H and C; counted from free tBuOH's C bonded to 3 H and C; its sort is unchecked against measurements", "r²SCAN": -0.8, "RPBE": -0.93, "PBEsol": -0.83}, {"member": "bare Ir(111)", "note": "1s of C in tBuOH, bonded to 3 H and C; counted from free tBuOH's C bonded to 3 H and C; its sort is unchecked against measurements", "r²SCAN": -0.64, "RPBE": -0.75, "PBEsol": -0.66}], "agreement": {"margin": 0.1, "all methods": {"on_each_member's_sign": {"agree": 5, "disagree": 0}, "on_each_pair's_order": {"agree": 3, "disagree": 0, "too_close_to_tell": 7}}, "RPBE against r²SCAN": {"on_each_member's_sign": {"agree": 5, "disagree": 0}, "on_each_pair's_order": {"agree": 3, "disagree": 0, "too_close_to_tell": 7}, "mean_difference": -0.142, "mean_absolute_difference_as_percent_of_the_mean_size": 18.6, "mean_absolute_difference_in_changes_between_members_as_percent_of_their_mean_size": null}, "PBEsol against r²SCAN": {"on_each_member's_sign": {"agree": 5, "disagree": 0}, "on_each_pair's_order": {"agree": 3, "disagree": 0, "too_close_to_tell": 7}, "mean_difference": -0.034, "mean_absolute_difference_as_percent_of_the_mean_size": 4.5, "mean_absolute_difference_in_changes_between_members_as_percent_of_their_mean_size": null}}}, {"quantity": "shift from the substrate's own line, of a surface atom that the species has changed, in eV", "methods_and_checks": ["Plane-wave PAW DFT in VASP 6.6.1, as the difference of total energies with and without a core hole, corrected on a surface for the hole's periodic images. Each functional takes the same structure, which r²SCAN+rVV10 in our DFT code relaxed, mostly from a learned potential's proposal. Each element's binding energies are tied to one measured line, so the functionals' agreement on their size shows little, and it's their changes between members that test them. The runs have a frozen core, and on our test molecules r²SCAN's 2p shifts of Al, Si, P and S were on average 6 to 7% larger than all-electron PySCF's, by up to 0.6 eV, and some metals' were off by as large a share or more. A small shift whose initial- and final-state parts nearly cancel can be off by a larger one. A member with unlike atoms of an element gives the sort that its note names. Unless the quantity names an element, that atom can be of another element from one member to the next, as the one that binds comes first. Outside metals each face has its own zero, its vacuum level, so a change of binding energy between faces includes that of their potentials, and spectra wouldn't show it as it stands. Members can differ in their site and coverage, and their own records have the known errors."], "members": [{"member": "bare Cu(111)", "note": "2p3/2 of surface Cu bonded to 9 Cu, and to O of the species; its sort is unchecked against measurements", "r²SCAN": -0.37, "RPBE": -0.38, "PBEsol": -0.38}, {"member": "bare Mo(110)", "note": "3d5/2 of surface Mo bonded to 10 Mo, and to O of the species; its sort is unchecked against measurements", "r²SCAN": -0.1, "RPBE": -0.12, "PBEsol": -0.11}, {"member": "bare Ru(0001)", "note": "3d5/2 of surface Ru bonded to 9 Ru, and to O of the species; its sort is unchecked against measurements", "r²SCAN": -0.18, "RPBE": -0.19, "PBEsol": -0.15}, {"member": "bare Rh(111)", "note": "3d5/2 of surface Rh bonded to 9 Rh, and to O of the species; its sort is unchecked against measurements", "r²SCAN": -0.22, "RPBE": -0.25, "PBEsol": -0.23}, {"member": "bare Ir(111)", "note": "4f7/2 of surface Ir bonded to 9 Ir, and to O of the species; its sort is unchecked against measurements", "r²SCAN": -0.2, "RPBE": -0.21, "PBEsol": -0.19}], "agreement": {"margin": 0.1, "all methods": {"on_each_member's_sign": {"agree": 4, "disagree": 0, "too_close_to_tell": 1}, "on_each_pair's_order": {"agree": 5, "disagree": 0, "too_close_to_tell": 5}}, "RPBE against r²SCAN": {"on_each_member's_sign": {"agree": 4, "disagree": 0, "too_close_to_tell": 1}, "on_each_pair's_order": {"agree": 5, "disagree": 0, "too_close_to_tell": 5}, "mean_difference": -0.016, "mean_absolute_difference_as_percent_of_the_mean_size": 7.5, "mean_absolute_difference_in_changes_between_members_as_percent_of_their_mean_size": 8.6}, "PBEsol against r²SCAN": {"on_each_member's_sign": {"agree": 4, "disagree": 0, "too_close_to_tell": 1}, "on_each_pair's_order": {"agree": 5, "disagree": 0, "too_close_to_tell": 5}, "mean_difference": 0.002, "mean_absolute_difference_as_percent_of_the_mean_size": 6.5, "mean_absolute_difference_in_changes_between_members_as_percent_of_their_mean_size": 17.2}}}]}